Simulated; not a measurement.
{"formula": "YPd2Zn", "space_group": "P6_3/mmc", "property": "orbital make-up of the electronic states", "method": {"name": "r²SCAN, with Löwdin's projections of the states", "program": "our DFT code", "known_error": "In our tests on 61 crystals, our DFT code and VASP agreed within 0.05 eV on a centre and 1 point on a share nine times in ten, but another choice of orbitals often changes a share by 10 to 60% of itself, and typically moves a centre by 0.1 eV, or by 0.3 for an early metal's d and 0.7 for a metal's p."}, "notes": ["Our DFT code projects the states on free atoms' orbitals, made orthogonal by Löwdin's method, and our own script averages over energy, so counts and shares are approximate.", "A shell's centre is the mean energy of the middle 80% of its filled states, over all its element's atoms, and its marks are the means around their 10% and 90% points. Its count includes its share of the bonds, so a formally empty shell has one too.", "In our tests against measurement (in arXiv:1505.05245 and arXiv:2007.11150), r²SCAN put the d states of Zn and Cd 1.6 to 3.2 eV too high.", "Energies are from the Fermi level, and states are counted down to −12 eV, or −17 for Y 4d and Zn 3d. A shell may have gaps between its marks, so its centre is a mean and needn't be a level. Weight in a distant band can pull a mark far out, and the centre too.", "Densities of states are of both spins, and are converged to about 5%, except beside narrow peaks and in dips. Those at the Fermi level are averaged over about 0.1 eV, so beside a steep edge they take in its tail.", "The d shell of Y is wide enough to take in part of the neighbours' states, so its weight in the filled states and at the Fermi level can be too high."], "caution": "Some of these results are doubtful; see the notes after them.", "values": {"filled_shells": {"Y 4d": {"electrons_per_atom": 2.0, "centre_eV": -2.59, "lower_mark_eV": -5.2, "upper_mark_eV": -0.3}, "Pd 4d": {"electrons_per_atom": 9.4, "centre_eV": -3.23, "lower_mark_eV": -4.5, "upper_mark_eV": -2.0}, "Zn 3d": {"electrons_per_atom": 10.0, "centre_eV": -7.32, "lower_mark_eV": -7.4, "upper_mark_eV": -6.9}}, "states_at_the_fermi_level_per_eV_per_atom": 0.43, "mean_states_per_eV_per_atom_in_ranges_from_the_fermi_level": {"−1.5 to 0 eV": 0.39, "−0.3 to 0 eV": 0.4, "0 to 0.3 eV": 0.45, "0 to 1.5 eV": 0.5}, "shares_at_the_fermi_level_percent": {"Y 4d": 44, "Pd 4d": 13, "Zn 3d": 1, "the rest": 43}, "states_at_the_fermi_level_per_eV_per_atom_of_its_element": {"Y 4d": 0.75, "Pd 4d": 0.11, "Zn 3d": 0.009}}, "structure": {"cell": {"a": 4.364, "c": 8.972}, "sites": [["Y", "2c", "1/3", "2/3", 0.25], ["Pd", "4f", "1/3", "2/3", 0.581], ["Zn", "2a", 0, 0, 0]], "relaxed_in": "r²SCAN", "starting_structure": "a guess, made by putting other elements into another crystal's structure, and relaxing or resizing it with learned potentials"}, "ground_state": {"method": "r²SCAN", "program": "our DFT code", "energy_above_hull_meV_per_atom": 0, "magnetic_order": "none"}, "notes_on_the_results": {"notes": ["Within 1.5 eV of the Fermi level the density of states, per eV and atom and averaged over about 0.1 eV, is highest (0.68) at +0.90 eV. Within 1.5 eV of the Fermi level it is lowest (0.34) at +1.20 eV.", "The rest of the states lies in shells that aren't named, such as most elements' outer s, or in no orbital, as between the atoms. At the Fermi level it is so large that the named shells are a poor description. Most metals' empty p shells aren't projected on, so their neighbours' counts and shares take in part of that weight."]}, "run_times": {"this_property": ["Our DFT code, r²SCAN single point with density of states (8 atoms, 324 k-points, 2,312-point k-mesh for the density of states): 38 s on 4 vCPUs (AMD EPYC)."]}}